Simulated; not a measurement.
{"formula": "SrIr3Si2", "space_group": "P6/mmm", "property": "relaxed structure and formation energy", "method": {"name": "r²SCAN", "program": "our DFT code", "known_error": "On alloys and other crystals with few anions or none in our tests, it missed measured formation enthalpies by 0.05 eV per atom and volumes by 1.5% on average. Its competing phases and elements may have used one too. Put on one zero, their energies agreed within 0.13 meV per atom in nine of ten, but about one magnetic run in fifty ended in another state."}, "notes": ["A learned potential took the relaxation's first steps, and DFT finished it. No distortion of lower symmetry was looked for, except any that an order of spins or orbitals brings, so the crystal may be unstable against one.", "The values with spin–orbit coupling rest on a further run, with no atom moved. All the others leave it out. In our tests on six compounds, our DFT code and VASP differed by 0.01 eV per atom on average in the coupling's effect on the formation energy.", "The hull is built from a list of measured and predicted phases of these elements, in the same method. Most of those were relaxed by a learned potential and then loosely by DFT, which in a few left the potential's cell as it was.", "In our tests the cohesive energies of 22 transition metals missed by 0.4 eV per atom on average, and a compound carries its elements' errors in proportion.", "The states at the Fermi level are averaged over about 0.1 eV.", "The formation energy is relative to fcc Sr (ferromagnetic in r²SCAN, unlike the real metal; the moments lower that metal by about 8 meV per Sr atom), fcc Ir and diamond Si."], "values": {"formation_energy_eV_per_atom": -0.82, "energy_above_hull_meV_per_atom": 21, "cohesive_energy_eV_per_atom": 6.24, "band_gap_eV": 0.0, "states_at_fermi_level_per_eV_per_atom": 0.32, "unenhanced_sommerfeld_coefficient_mJ_per_K2_per_mol_of_atoms": 0.76, "density_g_per_cm3": 11.87, "volume_Å3_per_atom": 16.8, "magnetic_order": "none", "formation_energy_with_spin_orbit_eV_per_atom": -0.798, "band_gap_with_spin_orbit_eV": 0.0, "states_at_fermi_level_with_spin_orbit_per_eV_per_atom": 0.31, "dimensions_of_bonding": 3, "is_polar": false, "nearest_neighbours_Å": {"Ir–Si": 2.44, "Sr–Si": 3.28}, "neighbours": {"Sr": "6 Si at 3.28 Å, 12 Ir at 3.36 Å and 2 Sr at 3.60 Å", "Ir": "4 Si at 2.44 Å, 4 Ir at 2.84 Å and 4 Sr at 3.36 Å", "Si": "6 Ir at 2.44 Å, 3 Sr at 3.28 Å and 3 Si at 3.28 Å"}, "lowest_mixture_of_other_formulas": [{"formula": "SrIr2Si2", "space_group": "I4/mmm", "share_of_atoms": 0.469, "formation_energy_eV_per_atom": -0.959, "structure_is_by_analogy": true}, {"formula": "Sr2Ir12Si7", "space_group": "P-3", "share_of_atoms": 0.438, "formation_energy_eV_per_atom": -0.735, "structure_is_by_analogy": true}, {"formula": "SrIr2", "space_group": "P4_132", "share_of_atoms": 0.094, "formation_energy_eV_per_atom": -0.379, "structure_is_from": "our own calculations"}], "energy_above_that_mixture_meV_per_atom": -14}, "structure": {"cell": {"a": 5.685, "c": 3.601}, "sites": [["Sr", "1a", 0, 0, 0], ["Ir", "3g", 0.5, 0, 0.5], ["Si", "2c", "1/3", "2/3", 0]], "relaxed_in": "r²SCAN", "before_relaxation": {"source": "a calculated one from the Open Quantum Materials Database", "space_group": "P6/mmm", "cell": {"a": 5.717, "c": 3.638}, "sites": [["Sr", "1a", 0, 0, 0], ["Ir", "3g", 0.5, 0, 0.5], ["Si", "2c", "1/3", "2/3", 0]]}}, "notes_on_the_results": {"notes": ["The crystal lies 21 meV per atom above another structure of this formula, one built by analogy with a form of PrIr₃Si₂, in space group Imma. That structure has a formation energy of −0.841 eV per atom and 16.6 Å³ per atom, and is listed with 12 atoms in its primitive cell. On its own mesh of k-points, that structure's gap is zero in r²SCAN.", "The relaxed crystal is itself among the listed phases, one from OQMD.", "No lower state came from starting with parallel spins."]}, "run_times": {"relaxation_and_ground_state": ["The learned potential PET-MAD, first guess at the structure, which DFT may not use (6 atoms): 16 s on 4 vCPUs (AMD EPYC).", "Our DFT code, r²SCAN single point, 5 runs (6 atoms): from 4 s (360 k-points, light settings) to 9 s (360 k-points, spin-polarised, light settings) on 4 vCPUs (AMD EPYC), summing to 39 s.", "Our DFT code, r²SCAN relaxation (6 atoms, 490 k-points, 4 steps): 7 s on 4 vCPUs (AMD EPYC).", "Our DFT code, r²SCAN relaxation (6 atoms, 1,134 k-points, 4 steps): 9 s on 16 vCPUs (AMD EPYC).", "Our DFT code, r²SCAN single point with band energies (6 atoms, 539 k-points, bands at 190 k-points): 12 s on 4 vCPUs (AMD EPYC).", "Our DFT code, r²SCAN single point with density of states (6 atoms, 200 k-points, 1,600-point k-mesh for the density of states): 11 s on 4 vCPUs (AMD EPYC).", "Our DFT code, r²SCAN+SOC single point with density of states (6 atoms, 200 k-points, 1,600-point k-mesh for the density of states): 10 s on 16 vCPUs (AMD EPYC).", "Together these used 11 vCPU-minutes."]}}